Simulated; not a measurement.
{"formula": "Tb3Cu3Sb4", "space_group": "I-43d", "property": "point defect", "of": {"defect": "Mg on Tb's site"}, "method": {"name": "r²SCAN supercell at one k-point, searched from several starting structures in PBEsol, corrected for its size, and set against HSE06's band edges", "program": "VASP 6.6.1, with our DFT code for the band edges and the permittivity, and pydefect 0.10.1 for the correction", "known_error": "Twenty-four acceptors' levels were 0.26 eV from measured ones on average, and mostly too deep; formation energies were 0.5 eV off for Schottky and Frenkel pairs, nearly all in halides, and a like calculation of neutral oxygen vacancies was 0.8 eV off."}, "notes": ["Charges from +1 to −1 were calculated, in a supercell of 60 atoms whose images lie 9.6 Å apart. There, at one mean-value k-point, away from Γ, VASP relaxed eight defect structures with PBEsol, and then, with r²SCAN, the best at each charge that the defect held. A relaxation stops, often at its first step in the second functional, once it is predicted to gain under 4 meV more in the first or 8 meV in the second, and that gain is counted. One that runs out of steps may have up to 50 meV left. The size correction (after Kumagai and Oba) uses a static permittivity of 27, from our DFT code's perturbation theory with r²SCAN. That functional gives this crystal a direct gap of only 0.46 eV, so the permittivity is a rough one, from a coarse k-mesh that avoids the points of high symmetry.", "Only the nearest neighbours are listed, so longer bonds may be left out.", "The remaining notes are on the crystal's structure and ground state.", "Tb is calculated as trivalent, with its 4f electrons held in the core, so their moment and levels are left out. Its PAW file is pslibrary's, regenerated with an added f projector that was set by agreement with VASP.", "With spin–orbit coupling a gap in r²SCAN is usually too narrow, so it needn't be nearer the real one than the gap without.", "The ground state's values with spin–orbit coupling are our DFT code's without it, plus the changes that VASP finds in r²SCAN, since our DFT code can't add it with our PAW files that hold 4f electrons in the core."], "caution": "The crystal's structure or ground state is in some doubt; see the notes after the results.", "values": {"host_band_gap_eV": 0.58, "stable_charges": [0, -1], "transition_levels": [{"charges": "0/-1", "above_valence_band_eV": 0.01, "below_conduction_band_eV": 0.56, "kind": "shallow acceptor"}], "formation_energy_with_fermi_level_at_valence_band_top_eV": {"0": 0.94, "-1": 0.96}, "formation_energy_with_fermi_level_in_mid_gap_eV": 0.67, "growth_for_these_energies": {"favours_the_defect": "most", "chemical_potentials_from_elements_at_0_K_eV": {"Mg": -0.94, "Tb": -2.77}, "in_equilibrium_with": ["solid TbCuSb₂ from the Materials Project", "solid MgCuSb from the Materials Project"]}}, "structure": {"cell": {"a": 9.564}, "sites": [["Tb", "12a", 0.375, 0, 0.25], ["Cu", "12b", 0.875, 0, 0.25], ["Sb", "16c", 0.0787, 0.0787, 0.0787]], "relaxed_in": "r²SCAN", "starting_structure": "a calculated one from the Materials Project"}, "ground_state": {"method": "r²SCAN", "program": "our DFT code", "energy_above_hull_meV_per_atom": 0, "magnetic_order_without_4f_moments": "none"}, "notes_on_the_results": {"notes": ["Aligned by the mean electrostatic potential, HSE06's valence-band top lies 0.16 eV below r²SCAN's, and its conduction-band bottom 0.01 eV above r²SCAN's, whose gap is 0.41 eV with the supercell's settings. These values leave out spin–orbit coupling, which narrows the ground state's gap by 0.10 eV. The 4f electrons of Tb are held in the core, so any band edge, level or trapping that they would bring is left out. Unless it is said below, a deep level stays put while those edges move, so its depth changes by that edge's shift.", "The level (0/−1) is shallow: no deeper state of its hole was found by a search that began in PBEsol, and a hydrogen-like model with a calculated band mass of 0.72 free-electron masses binds it by roughly 0.013 eV.", "At a charge of −1, it has 4 Cu at 2.85 Å and 8 Sb at 3.24 to 3.40 Å, where Tb had 4 Cu at 2.93 Å and 8 Sb at 3.26 to 3.36 Å.", "The remaining notes are on the crystal's structure and ground state.", "The ground state's band edges weren't searched for again with spin–orbit coupling, so its gap with that may be too wide.", "Without spin–orbit coupling, a narrow gap in r²SCAN of a compound of Sb, Te, Hg or Tl can be too wide as well as too narrow."]}, "run_times": {"this_property": ["Our DFT code, r²SCAN single point (20 atoms, 3×3×3 k-mesh): 27 s on 4 vCPUs (Intel Xeon).", "Our DFT code, HSE06 single point with band energies (20 atoms, 32 k-points, bands at 1 k-point): 5.8 min on 16 vCPUs (Intel Xeon).", "Our DFT code, r²SCAN single point with band energies (20 atoms, 4×4×4 k-mesh, bands at 4 k-points): 62 s on 4 vCPUs (Intel Xeon).", "Our DFT code, r²SCAN DFPT permittivity and Born charges with their ground state (20 atoms, 3×3×3 k-mesh): 4.4 min on 16 vCPUs (AMD EPYC).", "Our DFT code, r²SCAN DFPT Γ-point phonons with their ground state (20 atoms, 3×3×3 k-mesh): 13 min on 16 vCPUs (AMD EPYC).", "pydefect, finite-size charge corrections, 7 runs: 2 to 3 s each on 4 vCPUs (AMD EPYC), summing to 15 s.", "Its runs, timed or not, include those on the perfect crystal, and any on an element, but not those behind its hull of competing phases."]}}